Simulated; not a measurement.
{"formula": "Gd3Ni6Ga2", "space_group": "Im-3m", "property": "Mössbauer parameters", "of": {"nucleus": "155Gd"}, "method": {"name": "r²SCAN", "program": "dft", "known_error": "In our tests its isomer shifts missed 17 measured ones by 0.02 mm/s on average, of a range of 0.7."}, "notes": ["The parameters are for atoms at rest. Velocities are for the γ ray of 86.5 keV. The coupling is eQVzz, for the ground level's tabulated quadrupole moment Q of +1270 mb (Stone, IAEA, INDC(NDS)-0833, 2021).", "The isomer shift is against a source in SmPd₃, from the density at the nucleus by a straight line that is fitted to the measured shifts of 17 sites. Thirteen of those sites are in closely related silicides, and none is in an oxide. In our tests on three metals, Vzz was 0.4 to 1.6 times the measured one.", "Spin–orbit coupling is left out, which can move the gradients at and beside Gd. In our tests it moved some heavy elements' by next to nothing, and Bi's in Bi₂Se₃ by over half.", "The gradients are those of the magnetic state, whose order, uneven filling of the orbitals or slight distortion can give a site a gradient or an asymmetry that the structure's symmetry forbids.", "The remaining notes are on the crystal's structure and ground state.", "r²SCAN can choose the wrong magnetic order in a metal."], "caution": "The crystal's structure or ground state is in some doubt; see the notes after the results.", "structure": {"cell": {"a": 8.884}, "sites": [["Gd", "12e", 0.2927, 0, 0], ["Ni", "24h", 0, 0.3348, 0.3348], ["Ga", "8c", 0.25, 0.25, 0.25]], "relaxed_in": "r²SCAN", "starting_structure": "a calculated one from the Materials Project"}, "values": {"sites": {"Gd": {"isomer_shift_mm_per_s": 0.14, "quadrupole_coupling_mm_per_s": 6.46, "Vzz_1e21_V_per_m2": 14.7, "asymmetry": 0, "Vzz_axis": "along ⟨100⟩"}}}, "ground_state": {"method": "r²SCAN", "program": "dft", "energy_above_hull_meV_per_atom": 0, "magnetic_order": "ferromagnetic", "kind_of_order_is_decided_in_this_method": false}, "notes_on_the_results": {"notes": ["No hyperfine field is given, since in our tests at Eu and Gd its contact part was 3 to 8 times the whole measured field.", "The remaining notes are on the crystal's structure and ground state.", "The magnetic order is undecided, since the lowest states are too close to rank with confidence."]}, "run_times": {"this_property": ["r²SCAN single point with electric field gradients, 2 runs (22 atoms, spin-polarised): 64 s (7×7×7 k-mesh) and 82 s (500 k-points) on 16 vCPUs (AMD EPYC)."]}}